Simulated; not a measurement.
{"formula": "LuNiF6", "space_group": "C2/m", "property": "electric field gradients and quadrupole couplings", "method": {"name": "r²SCAN+U (U = 2.4 eV on Ni)", "program": "our DFT code", "known_error": "In our tests on 74 crystals, none a known magnet or with a U, 83 quadrupole couplings lay typically 10% from the measured ones, but small ones can be far off, and in four salts with nearly degenerate d orbitals Fe's Mössbauer splittings were mostly 1.6 to 3 times too large."}, "notes": ["The gradients are for atoms at rest. Vzz is the tensor's principal value of largest size. A coupling is the size of eQVzz/h, for the isotope's tabulated quadrupole moment Q (Stone, IAEA, INDC(NDS)-0833, 2021). A site's number counts its element's sites in the structure's order.", "Spin–orbit coupling is left out, which can move the gradients at and beside Lu. In our tests it moved some heavy elements' by next to nothing, and Bi's in Bi₂Se₃ by over half.", "The gradient at Ni is less sure than the known error says. In our repeats of gradients over 0.3 × 10²¹ V/m² that passed our other checks, our DFT code's and VASP's sizes differed by over a quarter at 17 of 48 sites of Ni and 12 of 44 of Ir, against 4% of all others.", "The gradients are those of the magnetic state, whose order, uneven filling of the orbitals or slight distortion can give a site a gradient or an asymmetry that the structure's symmetry forbids. Where it makes a site's atoms differ, the largest is given. An NQR line leaves out the hyperfine field of that order, which would split it.", "The remaining notes are on the crystal's structure and ground state.", "In our tests on five chlorides and bromides, the gap in r²SCAN with a U was up to 1.5 eV too narrow. We have tested no fluoride, whose gap may be several eV too narrow.", "r²SCAN+U can choose the wrong magnetic order, or give one to a crystal that really has none.", "With a U, an order of the d orbitals can distort a crystal far more than it really does."], "caution": "The crystal's structure or ground state is in some doubt; see the notes after the results.", "values": {"sites": {"Lu": {"Vzz_1e21_V_per_m2": 16.2, "asymmetry": 0.11, "Vzz_axis": "at 84° to its shortest bond (to F)", "isotope": "175Lu", "quadrupole_coupling_size_MHz": 1364, "highest_NQR_line_MHz": 292}, "Ni": {"Vzz_1e21_V_per_m2": 16.4, "asymmetry": 0.04, "isotope": "61Ni", "quadrupole_coupling_size_MHz": 64.2, "highest_NQR_line_MHz": 32.1}, "F1": {"Vzz_1e21_V_per_m2": 18.1, "asymmetry": 0.13}, "F2": {"Vzz_1e21_V_per_m2": 12.1, "asymmetry": 0.08}}}, "structure": {"cell": {"a": 9.059, "b": 5.675, "c": 5.429, "beta": 123.92}, "sites": [["Lu", "2a", 0, 0, 0], ["Ni", "2d", 0, 0.5, 0.5], ["F", "4i", 0.2729, 0, 0.3861], ["F", "8j", 0.0547, 0.2625, 0.7869]], "relaxed_in": "r²SCAN+U (U = 2.4 eV on Ni)", "starting_structure": "a calculated one from the Alexandria database"}, "ground_state": {"method": "r²SCAN+U", "program": "our DFT code", "energy_above_hull_meV_per_atom": 70, "magnetic_order": "ferromagnetic", "kind_of_order_is_decided_in_this_method": false}, "notes_on_the_results": {"notes": ["The remaining notes are on the crystal's structure and ground state.", "The crystal's relaxation moved far from the starting structure.", "The crystal's relaxation began in space group Fm-3m with 8 atoms in the primitive cell, and didn't keep that symmetry.", "The magnetic order is undecided, since the lowest states are too close to rank with confidence.", "The gap depends on the order: in r²SCAN+U and on the same k-points, another state, with opposed spins and no net moment, has a gap that is 0.09 eV wider.", "The electrons with a U may settle in several states, and this is the lowest that a search found in this cell."]}, "run_times": {"this_property": ["Our DFT code, r²SCAN+U single point with electric field gradients (8 atoms, 336 k-points, spin-polarised): 26 s on 16 vCPUs (AMD EPYC)."]}}